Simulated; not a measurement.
{"formula": "CsMgAcF6", "space_group": "Imma", "property": "refractive index and optical absorption", "method": {"name": "r²SCAN by independent particles, moved to HSE06's gap, without excitons, local fields, phonons or spin–orbit coupling", "program": "dft", "known_error": "In our tests on 54 crystals with direct gaps over 1.2 eV, it missed the refractive index measured below the gap by 3% on average, while Abbe numbers were about a quarter too high, and absorption near the edge was often only half the measured."}, "notes": ["The onsets rest on HSE06's gap, which is too narrow in such halides, and leave out excitons, which lower a real edge and so take back part of that error. In our tests on five, that gap lay from 1.5 eV under the measured edge of absorption to 0.3 above it.", "The remaining notes are on the crystal's structure and ground state.", "The gap of a halide in r²SCAN is typically 25 to 35% too narrow, by our tests."], "caution": "Some of these results are doubtful; see the notes after them.", "values": {"refractive_index_at_long_wavelengths": 1.48, "electronic_permittivity": 2.19, "refractive_index_at_589_nm": 1.49, "refractive_index_at_589_nm_by_polarisation": {"along a": 1.5, "along b": 1.49, "along c": 1.48}, "birefringence_at_long_wavelengths": 0.016, "birefringence_at_589_nm": 0.016, "abbe_number": 94, "onset_of_direct_absorption_at_1_per_μm_eV": 8.4, "onset_above_band_gap_eV": 0.12, "onset_of_direct_absorption_at_10_per_μm_eV": 9.73, "direct_absorption_at_589_nm_per_μm": 0, "efficiency_of_an_ideal_solar_cell_0.5_μm_thick_by_direct_absorption_percent": 0.0}, "structure": {"cell": {"a": 7.559, "b": 8.336, "c": 10.303}, "sites": [["Cs", "4e", 0, 0.25, 0.5835], ["Mg", "4c", 0.25, 0.25, 0.25], ["Ac", "4a", 0, 0, 0], ["F", "4e", 0, 0.25, 0.1813], ["F", "4e", 0, 0.25, 0.8771], ["F", "16j", 0.2267, 0.079, 0.3825]], "relaxed_in": "r²SCAN", "starting_structure": "a calculated one from the Alexandria database"}, "ground_state": {"method": "r²SCAN", "program": "dft", "energy_above_hull_meV_per_atom": 77, "magnetic_order": "none"}, "notes_on_the_results": {"notes": ["Every transition is moved up by 1.24 eV, which makes the least direct gap 8.30 eV, as in HSE06. That is also its band gap, to within 0.02 eV.", "The transition across r²SCAN's least direct gap, at Γ, is weak: its Kane energy 2|p|²/m is 0.96 eV, as a mean over polarisations (2.9 along a, 0.00 along b and 0.00 along c). The first transition at that point whose mean Kane energy is 1 eV or more lies 1.24 eV higher.", "Some polarisation reaches 1 per μm at 8.33 eV, and at 8.58 eV all of them do, a spread of 0.24 eV. By axis, it is first reached at 8.33 eV along a, 8.58 eV along b and 8.40 eV along c.", "Up to 15 eV, the mean ε₂, smoothed by 0.1 eV, has peaks of 2.4 at 12.1 eV and 3.0 at 14.1 eV.", "Spin–orbit coupling, which is left out, narrows the least direct gap by 0.08 eV, and may move the onsets by as much."]}, "run_times": {"this_property": ["HSE06 single point with band energies (18 atoms, 16 k-points, bands at 4 k-points): 32 s on 16 vCPUs (Intel Xeon).", "r²SCAN single point with independent-particle optics, 2 runs (18 atoms, 72 k-points): 59 s (1 k-point for the optics, 71 empty bands) and 24 min (98 empty bands, k·p interpolation between the k-points) on 4 vCPUs (Intel Xeon).", "Together these used 1.8 vCPU-hours."]}}